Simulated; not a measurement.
{"kind": "the pinning of a ferroelectric domain wall by a point defect", "material": "PbTiO₃", "phase": "the tetragonal perovskite (P4mm), whose non-polar parent is cubic", "condition": "a bulk crystal with a and b held at SrTiO₃'s measured lattice constant (doi:10.1007/s002690000103) and c relaxed, as in an epitaxial film", "wall": "180° wall on (100)", "defect": "Mg in place of Ti paired with a vacancy of O, neutral", "site": "at (0.5, 0.5, 0.5) and (0.5, 0.5, 0) of the non-polar parent's cell", "method": "Plane-wave PAW DFT at 0 K, with no applied field and no zero-point energy, in our DFT code, whose builds are named with the runs below. The main method is r²SCAN+rVV10, on whose forces the structures were relaxed. The periodic cell has 180 sites and two walls, and is 35 Å long. Its vectors are held at the clean cell's, midway through a step. The defect repeats every 7.8 Å along the wall, one to 65 Å², and every energy is for that area. One wall was put at 4 places, 3.9 Å apart. At each, the defect began on its own site, wherever the switching had carried that, and its diffusion wasn't searched. Deep in a domain the defect lies 9.8 Å or more from either wall. Each time DFT relaxed it, the learned potential PET-MAD then relaxed 11 shaken copies, and DFT tried the lowest other forms that it found, and those from the wall's other places, if any. A wall's stated distance leaves out any slide or lean of under a fifth of a step. At its lowest place, the host's moves and any empty site count from a clean cell whose wall lies only about there, which can shift them by 0.1 Å or more. A climbing elastic band joins each place to the next. It began on the clean wall's path, and on another too where PET-MAD found a lower one from other orders of the moving rows. The wall was held flat, so that all the rows of atoms in one plane reverse together, and PET-MAD proposed the band's steps. A wall that moves row by row meets lower barriers. The values in r²SCAN, PBEsol, LDA and HSE06 are single points on the main method's structures, which tend to agree better than separate relaxations would. In one test such points' barriers in the LDA and HSE06 changed by 15 mJ/m² with the cell's length, or about a fifth of a typical 180° wall's. Our DFT code's energies are on a shifted 3×3×1 k-mesh, where the relaxations and the images of the bands had 2×2×1, at a cutoff of 540 eV (510 in HSE06). Its search for lower electronic states was on for each of those points, which were closed shells, without spin.", "numerical_checks": "For 55 cases in AlN, GaN and ZnO, a cell of 1.5 or 2 times the area, with longer columns, changed 54 bindings by 0.012 eV on average (7% of their mean size, and 0.15 eV at most, though some under 0.04 eV rose by half or more), and one by 0.22 eV, or 46% (GaN's N vacancy with a charge of +3, which took another form in the wider cell). But the barrier through the defect, less the clean wall's, fell in 46 of the 47 that have one, on average by about 100% of its mean size, and in nine enough to change its sign. For three defects in PbTiO₃, at 2.25 times the area, those two changes were 27% and 87%. For six at HfO₂'s Pbca wall, at twice the area, they were 7% and 104%, and for a charged vacancy the second changed sign. At another of HfO₂'s (010) walls three bindings fell by 8 to 38%, most for a charged vacancy that had held the wall partway through a step. So barriers, and such bindings, hold only for the cell that is named. Other walls of fluorites, and the niobates, hadn't been compared so. In 16 cases VASP's bindings on the same structures differed by 4% on average. Three times as many shaken copies changed none of 15 defects in AlN, HfO₂ and PbTiO₃ by over 1 meV, but shakes can miss a lower form altogether. Only fluorites can have had such starts, and the method says if they did. ", "series": ["The 180° wall on (100), in PbTiO₃, a bulk crystal with a and b held at SrTiO₃'s measured lattice constant (doi:10.1007/s002690000103) and c relaxed, as in an epitaxial film, with a defect at (0.5, 0.5, 0.5) and (0.5, 0.5, 0) of the non-polar parent's cell, in a supercell of 180 sites, changing the defect"], "lab_check": "No measured barrier or binding energy was found, nor any directly measured wall energy, so those are unchecked. The check on walls' widths was missed. In the main method PbTiO₃'s 90° wall has a width 2ξ of 3.5 Å, against 10 to 15 Å imaged at room temperature (65 to 77% less), and its energy of 70 mJ/m² is 40% above an estimate from those images (both as quoted in arXiv:cond-mat/0109257). Its 180° wall on SrTiO₃'s lattice goes from −90% to +90% in 1.4 cells, against 2 to 3 (arXiv:2209.01912). BaTiO₃'s 90° wall couldn't be compared, since its unstrained tetragonal phase is unstable at 0 K. PbTiO₃'s c/a is 1.086 in the main method and 1.167 in plain r²SCAN, against 1.064 at room temperature (2 and 10% more; doi:10.1107/S2052520616005114). Fe paired with an oxygen vacancy pins walls more than Nb does, as the hardening of PZT suggests (PMC5458888).", "frame": "The wall lies in the xy plane, with the domain A above it and B below, and a step moves it upwards, so that B grows. From the non-polar parent, A's cations are shifted against its anions towards +x, and B's towards −x, and at a 90° wall both towards +z as well. A row is a line of atoms along x.", "meanings": "The binding energy is how far the lowest of the wall's places lies below the defect deep in the domain that it prefers. It's about zero or negative for a defect that repels the wall. The highest climb is the largest rise from any place to a later one as the wall passes, where steps beyond those calculated are taken to have the clean barrier.", "binding_energy_eV": {"r²SCAN+rVV10": 0.054, "r²SCAN": 0.06, "PBEsol": 0.061, "LDA": 0.073, "HSE06": 0.083}, "energy_deep_in_B_less_that_deep_in_A_eV": {"r²SCAN+rVV10": -0.247, "r²SCAN": -0.247, "PBEsol": -0.21, "LDA": -0.24, "HSE06": -0.268}, "clean_wall's_barrier_eV": {"r²SCAN+rVV10": 0.335, "r²SCAN": 0.349, "PBEsol": 0.336, "LDA": 0.379, "HSE06": 0.417}, "barrier_of_the_step_through_the_defect_upwards_and_downwards_eV": {"r²SCAN+rVV10": [0.176, 0.176], "r²SCAN": [0.186, 0.185], "PBEsol": [0.184, 0.178], "LDA": [0.222, 0.218], "HSE06": [0.245, 0.246]}, "highest_climb_to_pass_the_defect_upwards_and_downwards_eV": {"r²SCAN+rVV10": [0.432, 0.635], "r²SCAN": [0.454, 0.656], "PBEsol": [0.433, 0.606], "LDA": [0.494, 0.691], "HSE06": [0.552, 0.769]}, "agreement": "The methods agree on the sign of the defect's binding energy to the wall, and span 35% of the largest value. The methods agree on the sign of the barrier of the step through the defect, as the mean of its two directions, less the clean wall's, and span 10% of the largest value. The methods agree on the sign of the highest climb to pass the defect, in the harder direction, less the clean wall's barrier, and span 23% of the largest value.", "as_the_wall_passes": {"states": ["defect deep in A", "wall 5.9 Å below the pair's middle", "top of band 1", "wall 0.8 Å below the pair's middle", "top of band 2", "wall 0.8 Å above the pair's middle", "top of band 3", "wall 5.9 Å above the pair's middle", "defect deep in B"], "energies_eV": {"r²SCAN+rVV10": [0.0, 0.007, 0.287, -0.301, -0.125, -0.3, 0.131, -0.243, -0.247], "r²SCAN": [0.0, 0.007, 0.301, -0.308, -0.121, -0.307, 0.146, -0.243, -0.247], "PBEsol": [0.0, 0.007, 0.29, -0.27, -0.087, -0.265, 0.162, -0.205, -0.21], "LDA": [0.0, 0.008, 0.343, -0.313, -0.09, -0.308, 0.182, -0.237, -0.24], "HSE06": [0.0, 0.006, 0.373, -0.35, -0.105, -0.352, 0.2, -0.267, -0.268]}}, "in_r²SCAN+rVV10": {"clean_wall_energy_mJ_per_m2": 177, "single_domain": {"lattice_Å": {"a": 3.905, "c": 4.133}, "tensile_stress_GPa": {"a": 1.4, "c": 0.0}, "change_of_polarisation_as_the_wall_passes_by_Berry_phases_µC_per_cm2": 180.6}, "deep_in_A": {"Mg in place of Ti": {"distances_to_the_nearest_counter_ions_Å": [1.93, 2.05, 2.05, 2.05, 2.05, 4.22], "Bader_charge": 1.75}, "a vacancy of O": {"distances_of_the_nearest_counter_ions_from_the_empty_site_Å": [2.21, 2.39, 2.83, 2.83, 2.83, 2.83]}, "from_the_first_part_to_the_second_Å": [-2.39, 0.0, 0.0], "furthest_move_of_a_host_atom": "Ti, by 0.44 Å"}, "deep_in_B": {"Mg in place of Ti": {"distances_to_the_nearest_counter_ions_Å": [2.01, 2.02, 2.02, 2.02, 2.02, 4.38], "Bader_charge": 1.75}, "a vacancy of O": {"distances_of_the_nearest_counter_ions_from_the_empty_site_Å": [2.09, 2.43, 2.87, 2.88, 2.88, 2.88]}, "from_the_first_part_to_the_second_Å": [-2.09, 0.0, 0.0], "furthest_move_of_a_host_atom": "O, by 0.10 Å"}, "at_the_lowest_of_the_wall's_places": {"Mg in place of Ti": {"distances_to_the_nearest_counter_ions_Å": [1.96, 2.03, 2.03, 2.03, 2.06, 4.22], "Bader_charge": 1.75}, "a vacancy of O": {"distances_of_the_nearest_counter_ions_from_the_empty_site_Å": [2.22, 2.34, 2.8, 2.81, 2.85, 2.85]}, "from_the_first_part_to_the_second_Å": [-2.34, -0.03, -0.03], "furthest_move_of_a_host_atom": "Ti, by 0.38 Å"}}, "from_the_last_filled_level_to_the_first_empty_one_on_the_k-mesh_deep_in_A_deep_in_B_and_at_the_lowest_place_eV": {"r²SCAN+rVV10": [2.44, 2.45, 2.4], "HSE06": [3.33, 3.34, 3.3], "with_the_walls_and_no_defect": {"r²SCAN+rVV10": 2.45, "HSE06": 3.34}}, "structure_in_r²SCAN+rVV10": {"about": "The atoms within 3.9 Å of the first-named part of the defect at the lowest of the wall's places, in Å from it.", "atoms": ["Mg 0.000 0.000 0.000", "O 1.962 0.001 -0.105", "O -0.410 0.000 1.983", "O -0.336 2.003 -0.026", "O -0.334 -2.004 -0.024", "O -0.080 -0.001 -2.056", "Pb 1.538 -1.949 -2.033", "Pb 1.538 1.951 -2.032", "Pb -1.859 -1.998 1.905", "Pb -1.860 1.999 1.904", "Pb 2.204 -2.024 1.997", "Pb 2.203 2.029 1.994", "Ti 3.707 -0.001 -0.045", "Pb -2.491 2.012 -2.017", "Pb -2.491 -2.011 -2.019", "Ti -0.019 0.001 3.833"]}, "notes_on_the_results": {"doubts": ["Deep in A the defect shifted 1 of the rows beside it by over a third of a reversal."]}, "run_times": ["r²SCAN+rVV10 relaxation of the unit cell in our DFT code, with starts or steps proposed by the learned potential PET-MAD, and its Berry phases, 2 runs (5 atoms): 31 to 37 s each on 8 vCPUs (AMD EPYC).", "r²SCAN+rVV10 relaxations and elastic bands of a clean wall in our DFT code, with starts or steps proposed by the learned potential PET-MAD (45 atoms): 1,074 s on 8 vCPUs (AMD EPYC).", "r²SCAN+rVV10 single points in our DFT code, with a search for lower electronic states (45 atoms): 263 s on 8 vCPUs (AMD EPYC).", "r²SCAN+rVV10 relaxations and elastic bands of the clean wall in the defect's cell, in our DFT code, with starts or steps proposed by the learned potential PET-MAD (180 atoms): 1,959 s on 16 vCPUs (AMD EPYC).", "r²SCAN+rVV10 relaxations of the defect with the wall at one place, in our DFT code, with starts or steps proposed by the learned potential PET-MAD, 6 runs (179 atoms): 356 to 496 s each on 16 vCPUs (AMD EPYC).", "r²SCAN+rVV10 relaxations in our DFT code, where the defect's forms at the wall's places differed, from each other's (179 atoms): 591 s on 16 vCPUs (AMD EPYC).", "r²SCAN+rVV10 elastic bands of one step of the wall, in our DFT code, with starts or steps proposed by the learned potential PET-MAD, 3 runs (179 atoms): 1,350 to 1,732 s each on 16 vCPUs (AMD EPYC).", "r²SCAN+rVV10 single points in our DFT code, with a search for lower electronic states, 2 runs (179 to 180 atoms): 2,057 to 3,835 s each on 16 vCPUs (AMD EPYC, AMD EPYC 9755).", "r²SCAN single points in our DFT code, with a search for lower electronic states, 2 runs (179 to 180 atoms): 1,977 to 3,092 s each on 16 vCPUs (AMD EPYC, Intel Xeon 6975P-C).", "PBEsol single points in our DFT code, with a search for lower electronic states, 2 runs (179 to 180 atoms): 882 to 1,201 s each on 16 vCPUs (Intel Xeon, Intel Xeon 6975P-C).", "LDA single points in our DFT code, with a search for lower electronic states, 2 runs (179 to 180 atoms): 327 to 972 s each on 16 vCPUs (AMD EPYC, Intel Xeon 6975P-C).", "HSE06 single points in our DFT code, with a search for lower electronic states, 2 runs (179 to 180 atoms): 246 to 437 s each on one H100."]}